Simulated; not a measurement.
{"formula": "SrCa2F6", "space_group": "I4/mmm", "property": "Seebeck coefficient against doping and temperature", "of": {"carriers": "holes"}, "method": {"name": "Boltzmann equation at a constant relaxation time, on r²SCAN's bands with spin–orbit coupling", "program": "The DFT code and BoltzTraP2 26.3.1", "known_error": "In our only tests with gaps over 1 eV in r²SCAN, on three oxides and TiCoSb, whose gaps reach 2.2 eV, it fell short of all 14 measured coefficients, typically by a third. Our checks add no k-points between the lines that a note describes, so a value can occasionally be off by several times what they show, above all where many bands cross near an edge, as in a supercell."}, "notes": ["Each mass is that of one parabolic band with as many holes and the same conductivity or Seebeck coefficient.", "The values without an axis are for grains of all orientations side by side.", "While one sign of carrier conducts, the coefficient depends on how the relaxation time changes with energy, and not on its length. The second set of values has scattering in proportion to the density of states, which in doped crystals missed measurements by more, nearly always falling short, and sometimes had the wrong sign.", "Doping only moves the Fermi level in the static crystal's bands, which is crude at 10²¹ per cm³. Phonon drag and polarons are left out, and whether the crystal can be so doped or so heated isn't calculated.", "The remaining notes are on the crystal's structure and ground state.", "The gap of a halide in r²SCAN is typically 25 to 35% too narrow, by our tests."], "caution": "Some of these results are doubtful; see the notes after them.", "structure": {"cell": {"a": 3.923, "c": 16.751}, "sites": [["Sr", "2a", 0, 0, 0], ["Ca", "4e", 0, 0, 0.3302], ["F", "4d", 0, 0.5, 0.25], ["F", "8g", 0, 0.5, 0.0892]], "relaxed_in": "r²SCAN", "starting_structure": "a calculated one from the Alexandria database"}, "values": {"net_doping_per_cm3": [1e+18, 1e+19, 1e+20, 1e+21], "seebeck_coefficient_microvolt_per_K": {"300 K": [767, 569, 373, 194], "600 K": [876, 678, 480, 286], "900 K": [933, 735, 537, 340]}, "seebeck_coefficient_with_scattering_by_density_of_states_microvolt_per_K": {"300 K": [684, 486, 289, 109], "600 K": [793, 594, 397, 205], "900 K": [865, 667, 469, 275]}, "seebeck_coefficient_by_axis_microvolt_per_K": {"a": {"300 K": [764, 566, 371, 197], "600 K": [880, 682, 484, 290], "900 K": [939, 740, 542, 346]}, "c": {"300 K": [775, 577, 379, 186], "600 K": [864, 666, 468, 273], "900 K": [915, 717, 518, 322]}}, "conductivity_over_relaxation_time_1e18_per_ohm_m_s": {"300 K": [0.01, 0.1, 0.99, 9.2], "600 K": [0.0068, 0.068, 0.68, 6.5], "900 K": [0.0051, 0.051, 0.51, 5.0]}, "conductivity_over_relaxation_time_by_axis_1e18_per_ohm_m_s": {"a": {"300 K": [0.011, 0.11, 1.1, 10], "600 K": [0.0077, 0.077, 0.76, 7.4], "900 K": [0.0059, 0.059, 0.59, 5.8]}, "c": {"300 K": [0.0076, 0.076, 0.77, 7.5], "600 K": [0.005, 0.05, 0.5, 4.8], "900 K": [0.0035, 0.035, 0.35, 3.4]}}, "fermi_level_below_the_valence_band_top_eV": {"300 K": [-0.16, -0.1, -0.04, 0.03], "600 K": [-0.4, -0.28, -0.16, -0.04], "900 K": [-0.66, -0.49, -0.31, -0.13]}, "conductivity_mass_in_electron_masses": {"300 K": [2.8, 2.8, 2.8, 3.1], "600 K": [4.1, 4.1, 4.2, 4.3], "900 K": [5.5, 5.5, 5.5, 5.7]}, "seebeck_mass_in_electron_masses": {"300 K": [8.3, 8.3, 8.4, 9.1], "600 K": [9.7, 9.7, 9.7, 9.8], "900 K": [10, 10, 10, 10]}, "highest_power_factor_over_relaxation_time_1e10_W_per_m_K2_s": {"300 K": 35, "600 K": 53, "900 K": 58}, "doping_at_that_power_factor_per_cm3": {"300 K": 1e+21, "600 K": 1e+21, "900 K": 1e+21}, "seebeck_coefficient_at_that_power_factor_microvolt_per_K": {"300 K": 194, "600 K": 286, "900 K": 340}, "gap_of_these_bands_eV": 7.72}, "ground_state": {"method": "r²SCAN", "program": "dft", "energy_above_hull_meV_per_atom": 14, "magnetic_order": "none"}, "notes_on_the_results": {"notes": ["The bands have a gap of 7.72 eV, against a gap of 7.72 eV without spin–orbit coupling.", "Within 0.3 eV of their top, the valence bands have maxima at the zone-boundary point k = (0.5, 0.5, 0) (one valley), at the zone-boundary point k = (0, 0, 1) (one valley, 0.01 eV lower), at the zone-boundary point k = (0.5, 0.5, 0.5) (2 valleys, 0.04 eV lower), at the zone-boundary point k = (0.5, 0.5, 0) (2 valleys, 0.07 eV lower) and further off at other points. Here k is in the reciprocal axes of the conventional cell. Valleys with a barrier of under 15 meV between them count as one. Where two bands cross, the interpolation can make the crossing look like a valley.", "The sums count the calculated bands' states within 1.2 eV of the band edges, with BoltzTraP2's limit on the Fermi function's argument (fd._FD_XMAX) set to 60. For the second set, our script finds the mean squared velocity at each energy in bins of 0.005 meV, on up to eight randomly shifted k-meshes.", "BoltzTraP2 interpolated the bands from 385 k-points that symmetry leaves distinct, and misses further points near the edges by about 1 meV. The crystal's lattice planes lie up to 8.4 Å apart, so each k-point near a band edge was put on a line of 16 across the zone, at right angles to those planes. As a check, the sums were repeated with lines of half as many, and with a Fourier series that is smoother from one line to the next, each time with other random shifts. That changes the given tables of Seebeck coefficients and conductivities by 4% or less, with a coefficient's size taken as at least 86 μV/K and at most 500.", "The highest power factor is sought among the dopings of 10¹⁷ to 10²¹ per cm³ that give the coefficient the carriers' own sign, and leave the Fermi level within 0.5 eV of the gap. At 300, 600 and 900 K it is still rising at one of those limits."]}, "run_times": {"this_property": ["r²SCAN+SOC single point with band energies, 2 runs (9 atoms, 64 k-points): 10 s (bands at 48 k-points) and 13 s (bands at 113 k-points) on 16 vCPUs (AMD EPYC).", "r²SCAN+SOC single point with band energies (9 atoms, 64 k-points, bands at 3 k-points): 6 s on 4 vCPUs (AMD EPYC).", "r²SCAN+SOC single point with band energies, 2 runs (9 atoms, 64 k-points): 69 s (bands at 133 k-points) and 1.8 min (bands at 134 k-points) on 4 vCPUs (Intel Xeon).", "BoltzTraP2, band interpolation and Boltzmann transport, 3 runs (9 atoms, 13 bands): from 41 s (385 irreducible k-points) to 46 s (210 irreducible k-points) on 4 vCPUs (AMD EPYC), summing to 2.2 min.", "BoltzTraP2, band interpolation and search for valleys (9 atoms, 13 bands, 124 irreducible k-points): 5 s on 4 vCPUs (AMD EPYC).", "Together these used 28 vCPU-minutes."]}}